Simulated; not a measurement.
{"title": "HCl splitting its H–Cl bond, from starts over HfCl₂ and O, on chlorinated monoclinic HfO₂(-111), with 2.3 terminal Cl and 6.9 bridging Cl per nm², at site 2", "sort": "a cation's further halogenation", "process": "chemical etching, by neutral molecules or atoms in a vacuum, with no ions, light or solvent", "equation": "*HfCl₂ + HCl(g) → *HfCl₂–Cl + H (on 1 O)", "notation": "A star marks an atom that is bound to the rest of the solid, a dot a dangling bond, and (g) one molecule or atom in the gas. A cation is written with every halogen that touches it, shared ones included, and without its other anions, so that isn't its valence.", "surface": "chlorinated monoclinic HfO₂(-111), with 2.3 terminal Cl and 6.9 bridging Cl per nm².", "molecules": ["HCl, hydrogen chloride"], "series": [{"series": "A molecule parts over two of the surface's atoms (the proton's relay: none; the surface: chlorinated monoclinic HfO₂(-111), with 2.3 terminal Cl and 6.9 bridging Cl per nm²; the site: 2; the cation's halogens: Cl₂; the atoms to which its halves are drawn: Hf and O)", "what_changes": "the etchant", "here": "HCl"}, {"series": "A molecule parts over two of the surface's atoms (the etchant: HCl; the proton's relay: none; the cation's halogens: Cl₂; the atoms to which its halves are drawn: a cation and O)", "what_changes": "the surface and its site", "here": "chlorinated monoclinic HfO₂(-111), with 2.3 terminal Cl and 6.9 bridging Cl per nm²; site 2, Hf and O"}], "method": {"slab": "The slab was cut from the bulk crystal, with 3 trilayers, of which the lowest is held. Some of the top layer's O were each exchanged for two Cl, at places that were sought with the learned potential PET-MAD and ranked in r²SCAN+rVV10. Its back has the same ending, which is held too. For this record DFT relaxed all but the 42 held atoms of the slab's 120 (Hf₃₆O₆₀Cl₂₄), in a periodic cell of 11.87 by 12.09 Å at 114° (1.31 nm²) that is 27.5 Å high.", "dft": "Plane-wave PAW DFT, with a cutoff of 540 eV (around which the plane waves fade out), the Γ point alone, Gaussian smearing of 0.01 eV and a dipole correction. Each gas is one molecule in a box, at the same cutoff. Structures were converged on r²SCAN+rVV10's own forces, to 0.03 eV/Å unless a doubt says otherwise, by our optimiser, in which a learned potential only chooses the next point. Each energy is then a single point with a search for lower electronic states, magnetic ones included. The values in HSE06-D3(BJ), rev-vdW-DF2, RPBE and ωB97M-V are such single points on r²SCAN+rVV10's structures, and not those methods' own minima or saddles. RPBE has no dispersion term, so can put a state that dispersion binds, as it does a large adsorbed molecule, far too high.", "search": "Paths were searched with the potential PET-MAD (PET-MAD-S 1.6, learned from r²SCAN without spin), with D3(BJ) added. From 5 choices of reacting atoms it relaxed 106 poses with the bonds half made, tried to climb from 13 of them to saddles, and drove the bonds from 10 other starts, and found 8 paths, repeats included. 5 of the lowest paths were then tried in DFT. The record gives one that runs downhill from the gas if there is one, and otherwise the lowest, preferring those without side reactions. Each saddle has a negative curvature in DFT, and was followed down on both sides. A lower path, or another reaction altogether, may exist. Any barrier between the gas and the path's start wasn't searched for in DFT. Beside those counts, a second search from 31 new starts, with another learned potential, offered DFT two further paths. The path that is given came from it.", "zero_point_terms": "They are harmonic, from the vibrations of 6 atoms at and around the reacting bonds, with all the others held.", "warnings": "The optimiser's points go through the program's interface for dynamics, which can warn of a trajectory's energy whenever the search jumps to an unrelated structure. A real change of electronic state at a given structure shows against its single point, and is then listed as a doubt."}, "known_errors": ["This sort of step hasn't been checked against measurements. Where 17 saddles from the same search were set against experiments, mostly for small molecules on silicon and metals, r²SCAN+rVV10's energy from the gas was off by 0.38 eV on average (70% of their mean size), and too low in 16.", "In a random 44 steps with a whole barrier, a harder search from another seed moved that by a mean 0.04 eV (3%), and lowered no highest saddle by over 0.05 eV, but in two it found only a barrier 0.3 or 0.5 eV (5 or 48%) higher. Of eight with a partial or stray path, it lowered one by 1.05 eV (75% of those barriers' mean). Of 11 with no barrier, it gave a saddle in one. ", "Energies are electronic ones, extrapolated to no smearing, with no zero-point, thermal or entropy terms and no spin–orbit coupling. They hold for this slab and coverage, and the slab's size wasn't varied for this case."], "doubts": ["Its Cl are crowded, as close as about 3 Å, so taking one off also releases strain."], "reacting_bonds": {"mechanism_searched": "The molecule's Cl goes to Hf. Its H is drawn towards O, but may end elsewhere.", "site_and_mechanism": "over two bonded atoms", "bonds_to_form": ["Hf100–Cl121"], "bonds_to_break": ["Cl121–H122"], "pairs_that_the_search_drew_together": ["O91–H122"], "bonds_free_to_break_or_stay": ["Hf100–O91"]}, "outcome": "One saddle was found on the path.", "values": [{"quantity": "barrier", "definition": "The energy of the saddle less that of the adsorbed complex. The path itself starts 0.05 eV above the latter, and no barrier between those two was calculated.", "eV": {"r²SCAN+rVV10": 2.16, "HSE06-D3(BJ)": 2.17, "rev-vdW-DF2": 2.2, "RPBE": 2.97, "ωB97M-V": 2.29}, "agreement": "The slab's 4 methods with dispersion span 0.13 eV, or 6% of r²SCAN+rVV10's value.", "zero_point_term_to_add_eV": {"r²SCAN+rVV10": -0.03}}, {"quantity": "saddle's energy from the gas", "definition": "The energy of the saddle less that of the reactants apart. It's negative where the saddle lies below the gas's level.", "eV": {"r²SCAN+rVV10": 1.88, "HSE06-D3(BJ)": 1.85, "rev-vdW-DF2": 1.94, "RPBE": 3.01, "ωB97M-V": 2.02}, "agreement": "The slab's 4 methods with dispersion agree on the sign, and span 0.17 eV, or 9% of r²SCAN+rVV10's value. RPBE, without dispersion, has the same sign as r²SCAN+rVV10.", "zero_point_term_to_add_eV": {"r²SCAN+rVV10": 0.01}}, {"quantity": "reverse barrier", "definition": "The energy of the saddle less that of the path's end.", "eV": {"r²SCAN+rVV10": 0.13, "HSE06-D3(BJ)": 0.19, "rev-vdW-DF2": 0.09, "RPBE": 0.12, "ωB97M-V": 0.21}, "agreement": "The slab's 4 methods with dispersion span 0.12 eV, or 92% of r²SCAN+rVV10's value.", "zero_point_term_to_add_eV": {"r²SCAN+rVV10": -0.14}}, {"quantity": "largest rise", "definition": "Each method's own largest rise from one state to a later one, between the reactants and the products, among the states that it calculated. In r²SCAN+rVV10 it's from the adsorbed complex to the saddle.", "eV": {"r²SCAN+rVV10": 2.16, "HSE06-D3(BJ)": 2.17, "rev-vdW-DF2": 2.2, "RPBE": 3.01, "ωB97M-V": 2.29}, "agreement": "The slab's 4 methods with dispersion span 0.13 eV, or 6% of r²SCAN+rVV10's value.", "zero_point_term_to_add_eV": {"r²SCAN+rVV10": -0.03}}, {"quantity": "adsorption energy", "definition": "The energy of the adsorbed complex less that of the reactants apart. It's negative where the gas binds, before it reacts. Only places near the reacting sites were searched.", "eV": {"r²SCAN+rVV10": -0.28, "HSE06-D3(BJ)": -0.32, "rev-vdW-DF2": -0.26, "RPBE": 0.04, "ωB97M-V": -0.28}, "agreement": "The slab's 4 methods with dispersion agree on the sign, and span 0.06 eV, or 21% of r²SCAN+rVV10's value. RPBE, without dispersion, has the opposite sign to r²SCAN+rVV10.", "zero_point_term_to_add_eV": {"r²SCAN+rVV10": 0.04}}, {"quantity": "reaction energy", "definition": "The energy of the path's end less that of the reactants apart. It's negative where the step releases energy. The product is the minimum in which this path ends, and may not be the lowest.", "eV": {"r²SCAN+rVV10": 1.75, "HSE06-D3(BJ)": 1.66, "rev-vdW-DF2": 1.85, "RPBE": 2.89, "ωB97M-V": 1.8}, "agreement": "The slab's 4 methods with dispersion agree on the sign, and span 0.19 eV, or 11% of r²SCAN+rVV10's value. RPBE, without dispersion, has the same sign as r²SCAN+rVV10.", "zero_point_term_to_add_eV": {"r²SCAN+rVV10": 0.15}}, {"quantity": "reaction energy to the lowest product found", "definition": "The energy of the same bond's splitting, to the lowest product of a separate search over sites and conformers, which a learned potential proposed and DFT relaxed. No path to that product was calculated. This case's series take this value. Its route or site: over two bonded atoms. In it O76 is bonded to H122, Hf96, Hf106 and Hf100; Hf100 is bonded to O103, O97, O91, Cl118, Cl111, O76 and Cl121; Cl121 is bonded to Hf52, Hf67 and Hf100; H122 is bonded to O76. The lowest product also has O76–Hf96, O76–Hf106 and Hf96–Cl120 formed, and Hf52–O76, Hf67–O76, O75–Hf96, O86–Hf100 and Hf106–Cl111 parted, which its energy includes. In the lowest product Cl121 lies 2.7 Å under Hf100, where it may not get directly from the gas. In the lowest product H122 lies 2.0 Å under Hf100, where it may not get directly from the gas.", "eV": {"r²SCAN+rVV10": 0.74, "HSE06-D3(BJ)": 0.77, "rev-vdW-DF2": 0.66, "RPBE": 1.07, "ωB97M-V": 0.71}, "agreement": "The slab's 4 methods with dispersion agree on the sign, and span 0.11 eV, or 15% of r²SCAN+rVV10's value. RPBE, without dispersion, has the same sign as r²SCAN+rVV10."}], "rate_constants": {"about": "log₁₀ of rates in s⁻¹ over one saddle at one site, by harmonic transition-state theory. Each takes its method's energies, and r²SCAN+rVV10's quantum vibrations of the atoms that the zero-point terms cover, with those under 50 cm⁻¹ raised to that. The spread is that of the methods with dispersion. It isn't the whole error, since tunnelling, other paths, anharmonic motion and the other atoms' entropy are left out. None is given where a barrier is too low for the theory, or from a molecule that the method binds by under 3kT. They haven't been checked against measurements, and aren't rates of growth or etching.", "tables": [{"of": "From the gas over the saddle. It's for a free site and an ideal gas at 1 Torr, and holds while adsorbed molecules mostly desorb again. None is given where they would mostly fill the site.", "rates": [{"celsius": 25, "log10_per_second": {"r²SCAN+rVV10": -29.8, "HSE06-D3(BJ)": -29.2, "rev-vdW-DF2": -30.8, "RPBE": -48.9, "ωB97M-V": -32.1}, "spread_in_decades": 2.9}, {"celsius": 250, "log10_per_second": {"r²SCAN+rVV10": -16.1, "HSE06-D3(BJ)": -15.8, "rev-vdW-DF2": -16.7, "RPBE": -27.0, "ωB97M-V": -17.5}, "spread_in_decades": 1.7}, {"celsius": 600, "log10_per_second": {"r²SCAN+rVV10": -8.8, "HSE06-D3(BJ)": -8.6, "rev-vdW-DF2": -9.1, "RPBE": -15.3, "ωB97M-V": -9.6}, "spread_in_decades": 1.0}]}, {"of": "From the adsorbed complex over the saddle. The molecule can desorb instead, so this doesn't rank gases by how readily they react.", "rates": [{"celsius": 25, "log10_per_second": {"r²SCAN+rVV10": -24.7, "HSE06-D3(BJ)": -24.8, "rev-vdW-DF2": -25.3, "RPBE": null, "ωB97M-V": -26.9}, "spread_in_decades": 2.2}, {"celsius": 250, "log10_per_second": {"r²SCAN+rVV10": -9.3, "HSE06-D3(BJ)": -9.4, "rev-vdW-DF2": -9.7, "RPBE": null, "ωB97M-V": -10.6}, "spread_in_decades": 1.3}, {"celsius": 600, "log10_per_second": {"r²SCAN+rVV10": -1.2, "HSE06-D3(BJ)": -1.2, "rev-vdW-DF2": null, "RPBE": null, "ωB97M-V": -1.9}}]}, {"of": "Backwards from the path's end over the saddle.", "rates": [{"celsius": 25, "log10_per_second": {"r²SCAN+rVV10": null, "HSE06-D3(BJ)": 11.8, "rev-vdW-DF2": null, "RPBE": null, "ωB97M-V": 11.3}}, {"celsius": 250, "log10_per_second": {"r²SCAN+rVV10": null, "HSE06-D3(BJ)": null, "rev-vdW-DF2": null, "RPBE": null, "ωB97M-V": 12.1}}]}]}, "states": {"about": "All of these are r²SCAN+rVV10's, unless a key names another method. An atom's number is its place in the cell, and a bonded neighbour is any atom within about 1.3 times the sum of the covalent radii, which at a saddle can be a mere contact. Energies count from the surface before the step, with any arriving gas far away. An imaginary wavenumber is from DFT's curvature along a direction that the optimiser's model gave, so its size is a lower limit. Stiff vibrations are the harmonic ones above 1300 cm⁻¹, of the atoms around the reacting bonds alone. A slab's gap and edges are those of the whole thin slab at its k-points, surface states and underside included, so they aren't the material's own. Where a molecule has no bound empty level, its LUMO is a state of its box. The dipole is the whole cell's, and is positive where its positive end is on top.", "in_order": [{"state": "the surface before the step", "is": "a minimum", "lengths_Å": {"Hf100–O91": 2.06}, "bonded_neighbours_Å": {"O91": "Hf100 2.06, Hf89 2.10, Hf96 2.13", "Hf100": "O97 1.98, O103 2.03, O91 2.06, O76 2.17, O86 2.31, Cl118 2.42, Cl111 2.73"}, "bader_charges_e": {"O91": -1.35, "Hf100": 2.66}, "gap_eV": {"r²SCAN+rVV10": 3.65, "HSE06-D3(BJ)": 4.64}, "band_edges_from_the_vacuum_eV": {"r²SCAN+rVV10": {"highest_filled": -7.85, "lowest_empty": -4.2}, "HSE06-D3(BJ)": {"highest_filled": -8.45, "lowest_empty": -3.81}}, "dipole_e_Å": -0.02}, {"state": "the arriving gas", "is": "a molecule of HCl", "lengths_Å": {"Cl121–H122": 1.28}, "stiff_vibrations_per_cm": [2974], "bonded_neighbours_Å": {"Cl121": "H122 1.28", "H122": "Cl121 1.28"}, "bader_charges_e": {"Cl121": -0.29, "H122": 0.29}, "homo_lumo_gap_eV": {"r²SCAN+rVV10": 7.77, "HSE06-D3(BJ)": 8.29}}, {"state": "the adsorbed complex", "is": "a minimum off the path, the lowest that was found with the gas whole, which may lie at another site", "energy_eV": -0.28, "lengths_Å": {"Cl121–H122": 1.3, "H122–Cl118": 2.26, "Cl121–Cl111": 3.48}, "stiff_vibrations_per_cm": [2701], "bonded_neighbours_Å": {"Cl111": "Hf96 2.49, Hf106 2.68, Hf100 2.72", "Cl118": "Hf100 2.46", "Cl121": "H122 1.30", "H122": "Cl121 1.30"}, "bader_charges_e": {"Cl111": -0.67, "Cl118": -0.68, "Cl121": -0.35, "H122": 0.33, "sum over the atoms from the gas": -0.02}, "gap_eV": {"r²SCAN+rVV10": 3.64, "HSE06-D3(BJ)": 4.63}, "dipole_e_Å": -0.18}, {"state": "the path's start", "is": "a minimum", "energy_eV": -0.23, "lengths_Å": {"Hf100–Cl121": 5.64, "Cl121–H122": 1.29, "O91–H122": 5.5, "Hf100–O91": 2.07}}, {"state": "the saddle", "is": "a saddle", "energy_eV": 1.88, "lengths_Å": {"Hf100–Cl121": 2.7, "Cl121–H122": 1.55, "O91–H122": 1.28, "Hf100–O91": 2.13}, "angles_deg": {"H122–Cl121–Hf100": 57, "O91–Hf100–Cl121": 69}, "imaginary_wavenumber_per_cm": 842, "stiff_vibrations_per_cm": [1366], "bonded_neighbours_Å": {"O91": "Hf100 2.13, Hf89 2.18, Hf96 2.22", "Hf100": "O103 1.98, O97 1.98, O91 2.13, O76 2.18, O86 2.27, H122 2.27, Cl118 2.52, Cl121 2.70, Cl111 2.80", "Cl121": "H122 1.55, Hf100 2.70", "H122": "Cl121 1.55, Hf100 2.27"}, "bader_charges_e": {"O91": -1.34, "Hf100": 2.65, "Cl121": -0.55, "H122": 0.49, "sum over the atoms from the gas": -0.06}, "gap_eV": {"r²SCAN+rVV10": 3.44, "HSE06-D3(BJ)": 4.41}, "dipole_e_Å": 0.07, "other_bonds_since_the_reactants": "Hf90–Cl118 formed"}, {"state": "the path's end", "is": "a minimum", "energy_eV": 1.75, "lengths_Å": {"Hf100–Cl121": 2.54, "Cl121–H122": 2.03, "O91–H122": 1.02, "Hf100–O91": 2.17}, "stiff_vibrations_per_cm": [2840], "bonded_neighbours_Å": {"O91": "H122 1.02, Hf100 2.17, Hf89 2.23, Hf96 2.25", "Hf100": "O103 1.98, O97 1.98, O91 2.17, O86 2.28, O76 2.32, Cl118 2.49, Cl121 2.54, Cl111 2.79", "Cl121": "Hf100 2.54", "H122": "O91 1.02"}, "bader_charges_e": {"O91": -1.35, "Hf100": 2.63, "Cl121": -0.66, "H122": 0.6, "sum over the atoms from the gas": -0.05}, "gap_eV": {"r²SCAN+rVV10": 3.15, "HSE06-D3(BJ)": 4.11}, "dipole_e_Å": 0.02, "other_bonds_since_the_reactants": "Hf90–Cl118 formed"}]}, "structures": {"about": "Positions in Å of the reacting groups and the atoms that hold them, with the vacuum along +z. The minima and saddles are r²SCAN+rVV10's. The slab is periodic in its plane, so two bonded atoms may be printed a cell apart.", "the path's start": "O76 4.50 2.84 12.88; O86 2.37 3.68 14.14; Hf89 7.81 5.36 14.41; O91 6.47 3.74 14.50; Hf96 7.73 2.03 14.57; O97 4.11 5.30 14.80; Hf100 4.50 3.37 14.99; O103 3.46 1.63 15.11; Cl111 5.98 1.47 16.25; Cl118 3.78 3.66 17.28; Cl121 6.78 1.01 19.58; H122 7.77 0.63 18.85", "the saddle": "O76 4.63 3.02 12.90; O86 2.40 3.67 14.07; Hf89 7.83 5.41 14.37; O91 6.49 3.78 14.92; Hf96 7.71 1.96 14.62; O97 4.09 5.27 14.97; Hf100 4.41 3.31 15.04; O103 3.63 1.53 14.69; Cl111 5.92 1.28 16.23; Cl118 2.62 3.04 16.79; Cl121 5.43 3.93 17.47; H122 6.28 3.92 16.17", "the path's end": "O76 4.62 3.00 12.91; O86 2.38 3.67 14.10; Hf89 7.85 5.44 14.34; O91 6.46 3.78 14.89; Hf96 7.70 1.92 14.60; O97 4.07 5.27 14.95; Hf100 4.35 3.32 15.19; O103 3.62 1.53 14.73; Cl111 5.94 1.27 16.24; Cl118 2.49 2.97 16.81; Cl121 5.23 3.91 17.50; H122 6.47 3.92 15.89"}, "run_times": ["search for the step's paths with the learned potential PET-MAD and D3(BJ) (122 atoms): 3,455 s on 16 vCPUs (AMD EPYC).", "starts for a second search with the learned potential PET-MAD and D3(BJ) (122 atoms): 623 s on 8 vCPUs (AMD EPYC).", "searches for saddles and their ends with a learned potential, and not DFT (122 atoms): 55 s on one shared H100.", "single points on a second search's paths with the learned potential PET-MAD and D3(BJ) (122 atoms): 92 s on 4 vCPUs (AMD EPYC).", "r²SCAN+rVV10 relaxation, with the learned potential PET-MAD choosing the steps, 5 runs (120 to 122 atoms): 61 to 147 s each on 16 vCPUs (AMD EPYC, Intel Xeon).", "r²SCAN+rVV10 single point, with a search for lower electronic states, 8 runs (120 to 122 atoms): 109 to 525 s each on 16 vCPUs (AMD EPYC, Intel Xeon).", "r²SCAN+rVV10 relaxation of a molecule in the DFT code, with the learned potential PET-MAD choosing the steps (2 atoms): 11 s on 8 vCPUs (AMD EPYC).", "r²SCAN+rVV10 single point of a molecule in the DFT code, with a search for lower electronic states (2 atoms): 15 s on 8 vCPUs (AMD EPYC).", "r²SCAN+rVV10 search for saddles and their ends in the DFT code, with the learned potential PET-MAD choosing the steps (122 atoms): 1,808 s on 16 vCPUs (Intel Xeon).", "search for the lowest product with the learned potential PET-MAD and D3(BJ) (122 atoms): 578 s on 16 vCPUs (AMD EPYC).", "rev-vdW-DF2 single point, with a search for lower electronic states, 2 runs (120 to 122 atoms): 76 to 84 s each on 16 vCPUs (AMD EPYC, Intel Xeon).", "RPBE single point, with a search for lower electronic states, 2 runs (120 to 122 atoms): 98 to 148 s each on 16 vCPUs (AMD EPYC, Intel Xeon).", "HSE06-D3(BJ) single point, with a search for lower electronic states (122 atoms): 618 s on 16 vCPUs (AMD EPYC).", "ωB97M-V single point, with a search for lower electronic states (122 atoms): 3,246 s on 16 vCPUs (AMD EPYC).", "rev-vdW-DF2 single point of a molecule in the DFT code, with a search for lower electronic states (2 atoms): 12 s on 8 vCPUs (AMD EPYC).", "RPBE single point of a molecule in the DFT code, with a search for lower electronic states (2 atoms): 6 s on 8 vCPUs (AMD EPYC).", "HSE06-D3(BJ) single point of a molecule in the DFT code, with a search for lower electronic states (2 atoms): 14 s on 8 vCPUs (AMD EPYC).", "ωB97M-V single point of a molecule in the DFT code, with a search for lower electronic states (2 atoms): 33 s on 8 vCPUs (AMD EPYC).", "HSE06-D3(BJ) single point, with a search for lower electronic states (120 atoms): 20 s on one H200.", "ωB97M-V single point, with a search for lower electronic states (120 atoms): 69 s on one H200.", "rev-vdW-DF2 single points on 3 structures in the DFT code, with a search for lower electronic states (122 atoms): 271 s on 16 vCPUs (Intel Xeon).", "RPBE single points on 3 structures in the DFT code, with a search for lower electronic states (122 atoms): 229 s on 16 vCPUs (AMD EPYC).", "HSE06-D3(BJ) single points on 3 structures in the DFT code, with a search for lower electronic states (122 atoms): 65 s on one H200.", "ωB97M-V single points on 3 structures in the DFT code, with a search for lower electronic states (122 atoms): 166 s on one H200.", "r²SCAN+rVV10 force constants by finite differences in the DFT code, 4 runs (120 to 122 atoms): 348 to 802 s each on 16 vCPUs (AMD EPYC, Intel Xeon).", "r²SCAN+rVV10 force constants by finite differences in the DFT code (2 atoms): 27 s on 8 vCPUs (AMD EPYC)."]}